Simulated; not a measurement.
{"formula": "W2RhPt", "space_group": "Cmmm", "property": "electric field gradients and quadrupole couplings", "method": {"name": "r²SCAN", "program": "dft", "known_error": "These runs use's own PAW data, which differ from the ground state's."}, "notes": ["The gradients are for atoms at rest. Vzz is the tensor's principal value of largest size.", "Spin–orbit coupling is left out, which can move the gradients at and beside W and Pt. In our tests it moved some heavy elements' by next to nothing, and Bi's in Bi₂Se₃ by over half.", "We haven't compared a gradient at W and Pt with measurement, so the known error doesn't cover it."], "caution": "Some of these results are doubtful; see the notes after them.", "values": {"sites": {"W": {"Vzz_1e21_V_per_m2": 5.24, "asymmetry": 0.08}, "Rh": {"Vzz_1e21_V_per_m2": 3.52, "asymmetry": 0.77}, "Pt": {"Vzz_1e21_V_per_m2": -14.4, "asymmetry": 0.77, "Vzz_axis": "along b"}}}, "structure": {"cell": {"a": 5.438, "b": 8.083, "c": 2.72}, "sites": [["W", "4e", 0.25, 0.25, 0], ["Rh", "2c", 0.5, 0, 0.5], ["Pt", "2d", 0, 0, 0.5]], "relaxed_in": "r²SCAN", "starting_structure": "a calculated one from the Alexandria database"}, "ground_state": {"method": "r²SCAN", "program": "dft", "energy_above_hull_meV_per_atom": 56, "magnetic_order": "none"}, "notes_on_the_results": {"notes": ["By Löwdin's projections in the DFT code, Pt's d orbitals hold 8.76 electrons, and dxy + dx²−y² − (dxz + dyz)/2 − dz² is +0.01, with z along the axis of Vzz. These counts move charge from anions to cations, so they compare only between sites with like neighbours, and to about 0.03 electron. A positive imbalance makes Vzz more positive, but uneven p orbitals, which aren't counted, often outweigh it.", "The gradient at Pt is what is left of large parts that cancel.", "At W and Rh, a coarser mesh of k-points may change the gradient by up to a quarter, or by 0.04 × 10²¹ V/m² where it is small.", "The remaining notes are on the crystal's structure and ground state.", "Another structure of this formula, one from Alexandria in space group Pmm2, lies 42 meV per atom below the crystal."]}, "run_times": {"this_property": ["r²SCAN single point with electric field gradients (4 atoms, 16,464 k-points): 1.7 min on 4 vCPUs (Intel Xeon).", "r²SCAN single point with electric field gradients on a coarser k-mesh as a check (4 atoms, 6,400 k-points): 48 s on 4 vCPUs (Intel Xeon).", "r²SCAN single point (4 atoms, 3,456 k-points): 44 s on 4 vCPUs (Intel Xeon).", "Together these used 13 vCPU-minutes."]}}